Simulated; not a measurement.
{"formula": "FeGe(OH)6", "space_group": "P-1", "property": "relaxed structure and ground state", "method": {"name": "r²SCAN+D3", "program": "dft", "in_general": "The crystal is relaxed with density functional theory in a plane-wave PAW code, using r²SCAN+D3, with spin. That is r²SCAN, a meta-GGA functional, with the D3(BJ) correction for dispersion forces. DFT starts from a learned potential's guess (PET-MAD or PET-OMat) where that lies near the starting structure, and from the starting structure too where the guess goes far. A few collinear magnetic orders are tried wherever a moment survives, and the relaxation keeps the starting symmetry unless such an order lowers it. All this is at 0 K, for perfectly ordered crystals, without zero-point energy, spin–orbit coupling or a Hubbard U. D3 adds an attraction between pairs of atoms, whose strength goes by their elements and their numbers of neighbours. It is used with Becke–Johnson damping and without its three-body term. D4 has one, but its pair terms differ too, since they depend on charges and have other fitted numbers. In the binding between layers, chains or molecules, that difference outweighed the triples in about half of 38 crystals that we compared. For some elements the pairs' strength can change abruptly with the number of neighbours, which put steps of up to 75 meV per atom in the energies of their measured crystals as we scaled the cells. Such steps turned up with Cr, Mn, Fe, Co, Ni, Ge, Mo, Tc, Ru, Pd, In, Sn, W, Re, Tl and Pb, though seldom with some of them.", "caveats": ["The real crystal is in P4₂/n, with its H disordered. This is an ordered model of it."]}, "notes": ["The dispersion term of r²SCAN+D3 can change abruptly with an atom's number of neighbours. As we scaled measured crystals' cells, this put steps of up to 43 meV per atom in the energies of some with Fe, and of up to 5 meV per atom in the energies of some with Ge. We didn't check this crystal or its elements' references for such a step. One could make its cell and energy wrong."], "caution": "Some of these results are doubtful; see the notes after them.", "structure": {"cell": {"a": 7.4, "b": 7.491, "c": 7.509, "alpha": 90.15, "beta": 90.35, "gamma": 90.14}, "sites": [["Fe", "1a", 0, 0, 0], ["Fe", "1e", 0.5, 0.5, 0], ["Fe", "1f", 0.5, 0, 0.5], ["Fe", "1g", 0, 0.5, 0.5], ["Ge", "1b", 0, 0, 0.5], ["Ge", "1c", 0, 0.5, 0], ["Ge", "1d", 0.5, 0, 0], ["Ge", "1h", 0.5, 0.5, 0.5], ["O", "2i", 0.0572, 0.426, 0.7674], ["O", "2i", 0.0729, 0.0736, 0.7309], ["O", "2i", 0.0834, 0.7343, 0.9383], ["O", "2i", 0.0864, 0.7665, 0.5526], ["O", "2i", 0.2332, 0.0647, 0.4186], ["O", "2i", 0.236, 0.4355, 0.0763], ["O", "2i", 0.2645, 0.0816, 0.0594], ["O", "2i", 0.2667, 0.4216, 0.4296], ["O", "2i", 0.413, 0.5547, 0.7326], ["O", "2i", 0.4181, 0.942, 0.7652], ["O", "2i", 0.4298, 0.7686, 0.072], ["O", "2i", 0.4374, 0.733, 0.4294], ["H", "2i", 0.0648, 0.2938, 0.7592], ["H", "2i", 0.0941, 0.7385, 0.8083], ["H", "2i", 0.1995, 0.0348, 0.7417], ["H", "2i", 0.2115, 0.7612, 0.5096], ["H", "2i", 0.2388, 0.0586, 0.2875], ["H", "2i", 0.2403, 0.4393, 0.2083], ["H", "2i", 0.2603, 0.2141, 0.0571], ["H", "2i", 0.262, 0.2904, 0.4369], ["H", "2i", 0.2884, 0.5106, 0.7358], ["H", "2i", 0.3013, 0.758, 0.0369], ["H", "2i", 0.4057, 0.8118, 0.7604], ["H", "2i", 0.4339, 0.7376, 0.2985]], "relaxed_in": "r²SCAN+D3", "starting_structure": "one from the Crystallography Open Database (Ross et al., American Mineralogist, 1988), to which we added H by geometry", "before_relaxation": {"space_group": "P1", "cell": {"a": 7.488, "b": 7.594, "c": 7.594, "alpha": 90, "beta": 90, "gamma": 90}, "sites": [["Fe", "1a", 0, 0, 0], ["Fe", "1a", 0, 0.5, 0.5], ["Fe", "1a", 0.5, 0, 0.5], ["Fe", "1a", 0.5, 0.5, 0], ["Ge", "1a", 0, 0, 0.5], ["Ge", "1a", 0, 0.5, 0], ["Ge", "1a", 0.5, 0, 0], ["Ge", "1a", 0.5, 0.5, 0.5], ["O", "1a", 0.065, 0.073, 0.268], ["O", "1a", 0.065, 0.427, 0.232], ["O", "1a", 0.083, 0.733, 0.057], ["O", "1a", 0.083, 0.767, 0.443], ["O", "1a", 0.233, 0.063, 0.579], ["O", "1a", 0.233, 0.437, 0.921], ["O", "1a", 0.267, 0.079, 0.937], ["O", "1a", 0.267, 0.421, 0.563], ["O", "1a", 0.417, 0.557, 0.267], ["O", "1a", 0.417, 0.943, 0.233], ["O", "1a", 0.435, 0.732, 0.573], ["O", "1a", 0.435, 0.768, 0.927], ["O", "1a", 0.565, 0.232, 0.073], ["O", "1a", 0.565, 0.268, 0.427], ["O", "1a", 0.583, 0.057, 0.767], ["O", "1a", 0.583, 0.443, 0.733], ["O", "1a", 0.733, 0.579, 0.437], ["O", "1a", 0.733, 0.921, 0.063], ["O", "1a", 0.767, 0.563, 0.079], ["O", "1a", 0.767, 0.937, 0.421], ["O", "1a", 0.917, 0.233, 0.557], ["O", "1a", 0.917, 0.267, 0.943], ["O", "1a", 0.935, 0.573, 0.768], ["O", "1a", 0.935, 0.927, 0.732], ["H", "1a", 0.0227, 0.1965, 0.2717], ["H", "1a", 0.098, 0.7688, 0.3135], ["H", "1a", 0.1963, 0.4359, 0.2196], ["H", "1a", 0.2124, 0.7271, 0.0308], ["H", "1a", 0.216, 0.0491, 0.7075], ["H", "1a", 0.2178, 0.462, 0.7939], ["H", "1a", 0.2824, 0.2997, 0.5176], ["H", "1a", 0.2879, 0.2068, 0.9522], ["H", "1a", 0.2896, 0.9767, 0.2244], ["H", "1a", 0.303, 0.7289, 0.5668], ["H", "1a", 0.4159, 0.6869, 0.2785], ["H", "1a", 0.4747, 0.7769, 0.803], ["H", "1a", 0.5237, 0.2194, 0.1962], ["H", "1a", 0.5886, 0.3134, 0.7201], ["H", "1a", 0.6963, 0.2832, 0.4233], ["H", "1a", 0.7091, 0.021, 0.7825], ["H", "1a", 0.7216, 0.7069, 0.4594], ["H", "1a", 0.726, 0.7974, 0.0222], ["H", "1a", 0.7762, 0.9521, 0.2918], ["H", "1a", 0.7836, 0.5463, 0.2072], ["H", "1a", 0.7914, 0.2798, 0.9815], ["H", "1a", 0.8034, 0.5682, 0.7798], ["H", "1a", 0.9015, 0.2142, 0.6851], ["H", "1a", 0.9726, 0.8023, 0.7243]]}}, "values": {"volume_Å3_per_atom": 7.43, "density_g_per_cm3": 3.68, "formation_energy_eV_per_atom": -1.296, "band_gap_eV": 1.11, "least_direct_gap_eV": 1.18, "magnetic_order": "ferrimagnetic", "net_spin_moment_μB_per_formula_unit": 2.0, "largest_atomic_spin_moment_μB": 3.47}, "notes_on_the_results": {"notes": ["Relaxed FeGe(OH)₆: space group P-1, 56 atoms in the primitive cell, 7.43 Å³ per atom, 3.68 g/cm³", "The crystal began in space group P1 with 56 atoms in the primitive cell, and ended within 0.03 Å of this higher symmetry.", "Neighbours: Fe1, Fe2, Fe3 and Fe4 have 6 O at 2.09 to 2.17 Å [FeO₆ octahedron, angles 84 to 96°]. Ge1, Ge2, Ge3 and Ge4 have 6 O at 1.88 to 1.92 Å [GeO₆ octahedron]. O1, O2, O3, O4, O5, O6, O7, O8, O9, O10, O11 and O12 have 1 H at 0.98 to 0.99 Å, 1 Ge at 1.88 to 1.92 Å and 1 Fe at 2.09 to 2.17 Å (Ge–O–Fe 134 to 139°). H1, H5, H6, H7, H8 and H12 have 1 O at 0.98 to 0.99 Å, and face 1 O at 1.66 to 1.73 Å (O–H···O 171 to 176°). H2, H3, H4, H9, H10 and H11 have 1 O at 0.98 to 0.99 Å, and face 1 O at 1.77 to 1.94 Å (O–H···O 171 to 176°). The shortest Fe–Ge distance is 3.70 Å.", "DFT ends in this structure both from the starting structure and from a learned potential's guess.", "Formation energy: −1.296 eV per atom, from ferromagnetic bcc Fe (space group Im-3m), Ge (space group Fd-3m), O₂ molecules and H₂ molecules.", "D3's coefficients for Fe aren't steady in this crystal. As its lengths go from 85% to 102%, their change moves D3's energy by 10.0 meV per atom, by the program s-dftd3. In our tests of HSE06+D3, crystals in which it moved by over 8 meV per atom typically came out 2% larger in volume than in r²SCAN+rVV10, and others 3% smaller. So this cell and its energy may be false.", "Magnetism: undecided, since the lowest states are too close to rank with confidence. One has opposed spins and no net moment, and the results here are for another, which is ferrimagnetic, with a net moment of 2.00 μB per formula unit (μ₀M = 0.224 T). Spins are opposed in all of the Fe1–Fe3 pairs at 5.26 Å and in none of the Fe2–Fe4 pairs at 5.26 Å. The moments within atomic spheres, whose radii are about 0.4 of each atom's shortest bond and so grow with it, are Fe4 3.47, Fe1 −3.44, Fe2 3.45, Fe3 3.46 μB.", "This is the lowest state found from 34 collinear starts. On the structure relaxed from parallel spins, rougher runs with fewer k-points give the states these energies in meV per Fe, by the share of pairs that are opposed: this order (none of Fe2–Fe4 at 5.26 Å, all of Fe1–Fe3 at 5.26 Å, none of Fe3–Fe4 at 5.26 Å and none at 5.27 Å), −0.5; half of Fe2–Fe4 at 5.26 Å, half of Fe1–Fe3 at 5.26 Å, none of Fe3–Fe4 at 5.26 Å and none at 5.27 Å, −0.3; all of Fe2–Fe4 at 5.26 Å, none of Fe1–Fe3 at 5.26 Å, none of Fe3–Fe4 at 5.26 Å and all at 5.27 Å, −0.3; parallel, 0. With each relaxed and with the full k-points, this state lies 0.5 meV per Fe below parallel spins. In the rougher runs, an opposed order at +0.4 meV per Fe has a gap in r²SCAN+D3 that is 0.15 eV wider than parallel spins'. The list leaves out further states, from −0.3 up.", "Band gap (r²SCAN+D3): 1.11 eV, from the top of the valence bands at the zone-boundary point k = (0, 0.5, 0) in the minority spin to the bottom of the conduction bands at the zone-boundary point k = (0, 0.5, 0) in the other. The least direct gap within one spin is 1.18 eV, at Γ. Here k is in the reciprocal axes of the conventional cell."], "on_the_method": {"caveats": ["D3's coefficients for Fe aren't steady in this crystal. As its lengths go from 85% to 102%, their change moves D3's energy by 10.0 meV per atom, by the program s-dftd3. In our tests of HSE06+D3, crystals in which it moved by over 8 meV per atom typically came out 2% larger in volume than in r²SCAN+rVV10, and others 3% smaller. So this cell and its energy may be false.", "D3's coefficients change steeply with this crystal's size, which may have given it a false cell, energy, modulus or magnetic order."]}}, "run_times": {"this_calculation": ["The learned potential PET-OMat, first guess at the structure, which DFT may not use (56 atoms): 25 s on 4 vCPUs (AMD EPYC).", "r²SCAN+D3 single point, 42 runs: from 23 s (56 atoms, 36 k-points, light settings) to 5.8 min (112 atoms, 60 k-points, spin-polarised) on 16 vCPUs, summing to 59 min.", "r²SCAN+D3 relaxation, 9 runs (spin-polarised): from 66 s (56 atoms, 3×3×3 k-mesh, 7 steps) to 15 min (112 atoms, 3×3×3 k-mesh, 7 steps) on 16 vCPUs, summing to 67 min.", "r²SCAN+D3 single point with band energies, 2 runs (56 atoms, 120 k-points, spin-polarised): 2.6 min (bands at 22 k-points) and 4.3 min (bands at 71 k-points) on 16 vCPUs.", "s-dftd3, D3 dispersion energies at several volumes (56 atoms): 1 s on 4 vCPUs (AMD EPYC).", "Together these used 36 vCPU-hours."]}}